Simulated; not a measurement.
{"formula": "B6O", "space_group": "R-3m", "property": "the elastic constants, and the bulk, shear and Young's moduli", "method": {"name": "small strains, starting from the crystal as relaxed in LDA", "program": "our DFT code", "run_in": "LDA", "as_run": ["Our DFT code strained the relaxed crystal, in LDA."], "in_general": "The cell is strained slightly along each independent direction, its atoms are relaxed, and the elastic constants are read from the stresses, in the ground state's own method and magnetic order. The moduli are Hill's means for a dense polycrystal at 0 K. They say how a perfect crystal gives at first, and nothing of when it yields or breaks. Our DFT code, VASP or ABINIT gives the forces and stresses, and our own scripts fit the constants to them. Outside our DFT code they also relax the atoms, and they correct VASP's stress for its cutoff."}, "notes": ["Our DFT code strained the relaxed crystal, in LDA."], "structure": {"cell": {"a": 5.325, "c": 12.147}, "sites": [["B", "18h", 0.1103, 0.8897, 0.3876], ["B", "18h", 0.1579, 0.8421, 0.1403], ["O", "6c", 0, 0, 0.1217]], "relaxed_in": "LDA", "starting_structure": "a measured one from the Crystallography Open Database"}, "values": {"bulk_modulus_in_GPa": 244, "shear_modulus_in_GPa": 215, "Young's_modulus_in_GPa": 498}, "notes_on_the_results": {"notes": ["Elastic constants in GPa (atoms relaxed under strains of about 1%, x along a and y in the plane of a and b): C₁₁ = 620, C₁₂ = 140, C₁₃ = 57.4, C₃₃ = 479, C₄₄ = 183, C₁₄ = 25.3.", "A polycrystal, by Hill's mean: bulk modulus 244 GPa, shear modulus 215 GPa, Young's modulus 498 GPa, Poisson's ratio 0.16."]}, "run_times": {"this_calculation": ["Our DFT code, LDA relaxation in a fixed cell for the elastic constants, 4 runs (14 atoms, 6×6×6 k-mesh, 4 steps): 4 to 6 s each on 16 vCPUs, summing to 19 s."]}}